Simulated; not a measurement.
{"formula": "ScPd5P", "space_group": "P4/mmm", "property": "electric field gradients and quadrupole couplings", "method": {"name": "r²SCAN", "program": "dft", "known_error": "In our tests on 74 crystals, 83 quadrupole couplings of various elements lay typically 10% from the measured ones, and within 25% four times in five, though small ones can be far off."}, "notes": ["The gradients are for atoms at rest. Vzz is the tensor's principal value of largest size. A coupling is the size of eQVzz/h, for the isotope's tabulated quadrupole moment Q (Stone, IAEA, INDC(NDS)-0833, 2021). A site's number counts its element's sites in the structure's order."], "caution": "Some of these results are doubtful; see the notes after them.", "values": {"sites": {"Sc": {"Vzz_1e21_V_per_m2": -0.02}, "Pd1": {"Vzz_1e21_V_per_m2": null}, "Pd2": {"Vzz_1e21_V_per_m2": null}, "P": {"Vzz_1e21_V_per_m2": 1.29, "asymmetry": 0.0}}}, "structure": {"cell": {"a": 3.949, "c": 6.888}, "sites": [["Sc", "1a", 0, 0, 0], ["Pd", "1c", 0.5, 0.5, 0], ["Pd", "4i", 0, 0.5, 0.2944], ["P", "1d", 0.5, 0.5, 0.5]], "relaxed_in": "r²SCAN", "starting_structure": "a calculated one from the Alexandria database"}, "ground_state": {"method": "r²SCAN", "program": "dft", "energy_above_hull_meV_per_atom": 0, "magnetic_order": "none"}, "notes_on_the_results": {"notes": ["In 10²¹ V/m², Vzz comes out as −6.98 (asymmetry 0.00) at Pd1 and −1.54 (asymmetry 0.22) at Pd2. That isn't given as a value, since it's what is left of large parts that cancel, on which our codes have disagreed.", "At P, a coarser mesh of k-points may change the gradient by up to a quarter, or by 0.04 × 10²¹ V/m² where it is small.", "At Sc the asymmetry comes out as 0.00, with Vzz along c, and 45Sc's coupling and highest NQR line as 0.126 and 0.027 MHz. Only Vzz is given as a value, and it shows only that the gradient is near zero, since in a metal so small a one may be mostly the k-mesh's noise."]}, "run_times": {"this_property": ["r²SCAN single point with electric field gradients (7 atoms, 3,600 k-points): 18 s on 16 vCPUs (AMD EPYC).", "r²SCAN single point with electric field gradients (7 atoms, 1,728 k-points): 27 s on 4 vCPUs (AMD EPYC).", "Together these used 6.6 vCPU-minutes."]}}